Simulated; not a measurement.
{"step": "Rh(CH3C(O)CHC(CH2)O)* → Rh* + CH3C(O)CHC(CH2)O*", "face": "Rh(111)", "about": "Part of a network of reactions for the thermal atomic layer deposition of Rh on itself. The slab was cut from the crystal at rev-vdW-DF2's lattice (a = 3.811 Å), and is 6.6 Å thick, with its lowest 50% of atoms held. In rev-vdW-DF2's tests of this slab with Cl, CO and an adatom, a finer k-mesh than the energies' moved an energy of adsorption by up to 0.01 eV (0.6%), a wider cell (where the site was the same) by 0.04 eV (2.1%), and more held layers by 0.06 eV (3.0%), where the percentages are of those energies' mean size. The clean slab has no moment in rev-vdW-DF2, but r²SCAN+rVV10 has a magnetic state that is 3 meV an atom lower, which isn't used.", "method": "Plane-wave PAW DFT in our DFT code. rev-vdW-DF2 made the structures and vibrations, from starts that learned potentials proposed, and r²SCAN+rVV10, optB88-vdW and RPBE are single points on those structures. optB88-vdW is close kin to rev-vdW-DF2, so their agreement shows little, and RPBE has no dispersion, so it binds large fragments too weakly. A star marks what is adsorbed. Each fragment is alone in its cell on a clean face, where a film that grows is crowded and rough. Energies are electronic, with no zero-point energy unless they say so. The slab is Rh64, with its lowest 32 atoms held, in a cell of 1.01 nm² by 25 Å, with a dipole correction. Its k-mesh is 2×2 shifted for structures and 3×3 shifted for energies, which are extrapolated from a Gaussian smearing of 0.2 eV. Each energy had a search for lower electronic states. rev-vdW-DF2's also tested for a magnet, and the other methods have spin only where it found one. Wavenumbers are with the slab held still, so by the reduced mass the stretch of a bond to one of its atoms is too low, by up to about half where that atom is much the lighter. Reactants and products are each at their lowest found, and apart, from runs that aren't among those timed here. Atoms count as bonded within 1.22 times the sum of their covalent radii plus 0.1 Å, and hollows of different stacking aren't told apart.", "search": "The learned potential PET-MAD began 32 scans, and refined the lowest, which it also tried at 24 other places. Another learned potential climbed from 32 copies of the lowest tops. DFT tried 3 of the lowest paths, and a lower one may exist. Moves between sites and conformers are taken to be faster than the step. One calculator jumped between all these structures, which is the likely cause of any warning on its trajectory's energy.", "known_errors": ["Against 15 barriers of small molecules on Ru, Rh, Ir and NiAl, derived from measurements (three are those of functionals that match molecular beams, one of them RPBE), the mean absolute error was 0.41 eV (46% of the mean size) in rev-vdW-DF2, 0.50 (55%) in r²SCAN+rVV10, 0.35 (39%) in optB88-vdW and 0.16 (18%) in RPBE. On average rev-vdW-DF2 put the 7 from the gas 0.56 eV (77%) too low, the 5 splittings on the surface 0.29 eV (31%) too low and the 3 recombinations 0.28 eV (22%) too high. In rev-vdW-DF2, 29 differences between them of over 0.2 eV (0.87 on average) were 58% off, and 86% had the right sign. So rev-vdW-DF2 missed our pass mark (0.2 eV and 25%, with differences under 50% off and 85% right in sign). RPBE met it. Trends between faces are barely tested. No measured case had a halogen, a precursor or a large ligand, or was on Mo or a silicide.", "In all 26 whole reactions that were checked against tabulated enthalpies (of metal halides, carbonyls and RuO₄), all four methods put the way from the gaseous precursor to the film too far uphill, by a mean 1.6 to 1.9 eV a molecule (47% to 57% of the mean size). Their spread doesn't show this error, and how it's shared among the steps is unknown.", "A random 162 steps were searched again on PET-MAD alone, about three times as hard and from another seed. In rev-vdW-DF2 its top was over 0.1 eV lower (about 14% of a typical barrier) in 24, and that much higher in 11. Only 10 of the lower ones were converged saddles that lead to the products, and those were at most 0.5 eV lower.", "As a test of the program alone, VASP made r²SCAN+rVV10 single points on the same structures for 1099 steps of smaller fragments without spin. Its barriers differed from our DFT code's by a mean 0.004 eV (0.6% of their mean size), and by at most 0.03."], "outcome": "The top is a saddle that was converged on DFT's forces, with a negative curvature along its mode. DFT relaxations from its two sides gave the structures before and after it. Those could stop at 0.05 eV/Å, so either may be a shelf and no true minimum.", "top_above_the_reactants_eV": {"rev-vdW-DF2": 0.71, "r²SCAN+rVV10": 0.68, "optB88-vdW": 0.71, "RPBE": 0.77, "range": "0.09 eV, 13% of their mean size (0.03 eV without RPBE)"}, "reaction_energy_eV": {"rev-vdW-DF2": 0.39, "r²SCAN+rVV10": 0.37, "optB88-vdW": 0.41, "RPBE": 0.4, "range": "0.04 eV, 10% of their mean size (0.04 eV without RPBE)", "signs": "agree"}, "rates": {"about": "By transition-state theory, at kT/h over the highest in free energy of the top and the two sides, with no tunnelling, diffusion or count of equivalent paths. Where two fragments meet, a constant is per site, and is to be multiplied by both coverages. The adsorbate's atoms vibrate harmonically on a rigid slab, with imaginary modes and those under 50 cm⁻¹ raised to that, which understates the entropy of what is loosely bound.", "°C": [200, 300, 400], "forward": {"rev-vdW-DF2_zero_point_change_to_the_top_eV": -0.01, "rev-vdW-DF2_prefactor_over_the_top_at_300_°C_per_s": "6.2e+12", "log10_rate_constant_per_s": {"rev-vdW-DF2": [5.3, 6.6, 7.6], "r²SCAN+rVV10": [5.6, 6.9, 7.8], "optB88-vdW": [5.3, 6.6, 7.6], "RPBE": [4.7, 6.2, 7.2], "range": [0.9, 0.7, 0.6], "range_without_RPBE": [0.3, 0.3, 0.2]}}, "backward": {"rev-vdW-DF2_zero_point_change_to_the_top_eV": -0.02, "rev-vdW-DF2_prefactor_over_the_top_at_300_°C_per_s": "4.2e+12", "log10_rate_constant_per_s": {"rev-vdW-DF2": [9.3, 9.9, 10.3], "r²SCAN+rVV10": [9.5, 10.1, 10.5], "optB88-vdW": [9.6, 10.1, 10.5], "RPBE": [8.9, 9.6, 10.0], "range": [0.7, 0.5, 0.5], "range_without_RPBE": [0.3, 0.2, 0.2]}}}, "in_rev-vdW-DF2": {"apart": {"Rh(CH3C(O)CHC(CH2)O)*": "Rh to 3 Rh; C to 1 Rh (×2); O to 1 Rh", "Rh*": "Rh to 3 Rh", "CH3C(O)CHC(CH2)O*": "C to 1 Rh (×3); O to 1 Rh (×2)"}, "along_the_path": {"before": {"eV_against_the_top_on_the_structures_mesh": -0.61, "parting_Rh1–O14_Å": 2.02, "bonded": "Rh to 3 Rh; C to 1 Rh (×2); O to 1 Rh"}, "top": {"eV_against_the_top_on_the_structures_mesh": 0.0, "parting_Rh1–O14_Å": 2.38, "bonded": "Rh to 4 Rh; C to 1 Rh (×2); O to 1 Rh (×2)"}, "after": {"eV_against_the_top_on_the_structures_mesh": -0.22, "parting_Rh1–O14_Å": 3.44, "bonded": "Rh to 3 Rh; C to 1 Rh (×2); O to 1 Rh (×2)"}}, "at_the_top": {"bonds_to_the_slab_Å": {"Rh1–Rh(s)": [2.4, 2.44, 2.79, 3.06], "C2–Rh(s)": [2.12], "O6–Rh(s)": [2.07], "C7–Rh(s)": [2.17], "O14–Rh(s)": [2.23]}, "own_bonds_Å": {"C2–C5": 1.45, "C5–O6": 1.31, "C5–C7": 1.47, "C7–C9": 1.45, "C9–C10": 1.51, "Rh1–O14": 2.38, "C9–O14": 1.28}, "bader_charge_e": -0.53, "bader_charges_e": {"Rh1": 0.17, "C2": -0.11, "C5": 0.69, "O6": -1.04, "C7": -0.11, "C9": 0.78, "C10": 0.0, "O14": -1.12}, "work_function_eV": {"clean": 5.43, "with_it": 4.42}, "d_band_centre_of_the_bonded_atoms_when_clean_eV": -1.77, "largest_move_of_a_slab_atom_Å": 0.14, "wavenumbers_cm-1": "40i 64 71 81 110 114 116 153 185 202 293 324 363 389 402 481 515 611 641 714 828 890 908 921 972 986 993 1147 1197 1301 1334 1367 1398 1410 1422 1427 2925 2988 2999 3035 3043 3071", "structure_Å": "Rh1 0.00 0.00 1.90; C2 -3.93 4.35 2.22; H3 -4.80 3.78 2.57; H4 -3.85 5.36 2.65; C5 -2.71 3.57 2.16; O6 -2.77 2.27 2.09; C7 -1.41 4.25 2.27; H8 -1.47 5.27 2.67; C9 -0.18 3.57 2.59; C10 0.86 4.31 3.40; H11 1.86 3.97 3.13; H12 0.69 4.07 4.47; H13 0.77 5.40 3.28; O14 0.08 2.35 2.30; Rh(s) 0.05 -2.46 0.07; Rh(s) -1.42 -0.25 -0.02; Rh(s) 1.51 -0.22 -0.01; Rh(s) 0.08 2.11 0.08; Rh(s) -4.02 4.51 0.10; Rh(s) -2.68 2.11 0.03; Rh(s) -1.26 4.49 0.11"}}, "run_times": ["a search for a fragment's poses with the learned potential PET-MAD (78 atoms): 376 s on 16 vCPUs (AMD EPYC).", "a search for a step's saddles with the learned potential PET-MAD (78 atoms): 954 s on 16 vCPUs (AMD EPYC).", "rev-vdW-DF2 search for a saddle and its ends in our DFT code, with the learned potential PET-MAD choosing the steps, 3 runs (78 atoms): 154 to 484 s each on 16 vCPUs (AMD EPYC).", "rev-vdW-DF2 relaxation of a slab in our DFT code (64 atoms): 27 s on 16 vCPUs (AMD EPYC).", "rev-vdW-DF2 single point on a slab in our DFT code, with a search for lower electronic states, 3 runs (64 to 78 atoms): 18 to 423 s each on 16 vCPUs (AMD EPYC).", "r²SCAN+rVV10 single point on a slab in our DFT code, with a search for lower electronic states, 2 runs (64 to 78 atoms): 101 to 227 s each on 16 vCPUs (AMD EPYC).", "optB88-vdW single point on a slab in our DFT code, with a search for lower electronic states, 2 runs (64 to 78 atoms): 40 to 64 s each on 16 vCPUs (AMD EPYC).", "RPBE single point on a slab in our DFT code, with a search for lower electronic states, 2 runs (64 to 78 atoms): 29 to 49 s each on 16 vCPUs (AMD EPYC).", "searches for saddles and their ends with a learned potential, and not DFT (78 atoms): 23 s on one shared H100.", "rev-vdW-DF2 force constants of an adsorbate by finite differences in our DFT code, 3 runs (78 atoms): 491 to 683 s each on 16 vCPUs (AMD EPYC, Intel Xeon)."]}